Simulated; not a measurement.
{"formula": "LuAl2", "space_group": "Fd-3m", "property": "relaxed structure and ground state", "method": {"name": "MS2", "program": "VASP 6.6.1", "in_general": "The crystal is relaxed with density functional theory in VASP, a plane-wave PAW code, using MS2, a meta-GGA functional, with spin. DFT starts from a learned potential's guess (PET-MAD or PET-OMat) where that lies near the starting structure, and from the starting structure too where the guess goes far. A few collinear magnetic orders are tried wherever a moment survives, and the relaxation keeps the starting symmetry unless such an order lowers it. All this is at 0 K, for perfectly ordered crystals, without zero-point energy, spin–orbit coupling, a Hubbard U or long-range dispersion forces. VASP gives the energies, forces and stresses, and our own optimiser moves the atoms and the cell, with the stress corrected for the finite cutoff. In our tests, runs on one structure settled in states up to 0.17 eV per atom apart, and volumes were up to 8% too small."}, "values": {"volume_Å3_per_atom": 18.94, "density_g_per_cm3": 6.69, "formation_energy_eV_per_atom": -0.505, "band_gap_eV": 0.0, "magnetic_order": "none"}, "structure": {"origin_choice": 2, "cell": {"a": 7.688}, "sites": [["Lu", "8a", 0.125, 0.125, 0.125], ["Al", "16d", 0.5, 0.5, 0.5]], "relaxed_in": "MS2", "starting_structure": "a calculated one from the Materials Project", "before_relaxation": {"space_group": "Fd-3m", "origin_choice": 2, "cell": {"a": 7.712}, "sites": [["Lu", "8a", 0.125, 0.125, 0.125], ["Al", "16d", 0.5, 0.5, 0.5]]}}, "notes_on_the_results": {"notes": ["Relaxed LuAl₂: space group Fd-3m, 6 atoms in the primitive cell, 18.94 Å³ per atom, 6.69 g/cm³", "Neighbours: Lu has 12 Al at 3.19 Å and 4 Lu at 3.33 Å. Al has 6 Al at 2.72 Å and 6 Lu at 3.19 Å [icosahedron].", "Formation energy: −0.505 eV per atom, from hcp Lu (space group P6_3/mmc) and fcc Al (space group Fm-3m).", "Magnetism: no moments. No lower state came from starting with parallel spins.", "Band gap (MS2): none, so it is a metal. The density of states at the Fermi level, averaged over about 0.1 eV, is 0.59 per eV per atom."]}, "run_times": {"this_calculation": ["VASP, MS2 single point, 4 runs (6 atoms): from 74 s (6×6×6 k-mesh, light settings) to 3.2 min (6×6×6 k-mesh, spin-polarised, light settings) on 4 vCPUs (AMD EPYC), summing to 9.1 min.", "The learned potential PET-OMat, finite-difference Hessian to precondition DFT's relaxation (6 atoms): 10 s on 4 vCPUs (Intel Xeon).", "VASP, MS2 relaxation (6 atoms, 6×6×6 k-mesh, 3 steps): 5.9 min on 16 vCPUs (AMD EPYC).", "VASP, MS2 single point with band energies (6 atoms, 7×7×7 k-mesh, bands at 45 k-points): 2.9 min on 16 vCPUs (AMD EPYC).", "Together these used 2.9 vCPU-hours."]}}